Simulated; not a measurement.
{"formula": "Pd2SnS3", "space_group": "P-3m1", "property": "electric field gradients and quadrupole couplings", "method": {"name": "r²SCAN", "program": "dft", "known_error": "In our tests on 74 crystals, none a known magnet or with a U, 83 quadrupole couplings lay typically 10% from the measured ones, but small ones can be far off, and in four salts with nearly degenerate d orbitals Fe's Mössbauer splittings were mostly 1.6 to 3 times too large."}, "notes": ["The gradients are for atoms at rest. Vzz is the tensor's principal value of largest size. A coupling is the size of eQVzz/h, for the isotope's tabulated quadrupole moment Q (Stone, IAEA, INDC(NDS)-0833, 2021). A site's number counts its element's sites in the structure's order.", "Spin–orbit coupling is left out, which can move the gradients at and beside Sn. In our tests it moved some heavy elements' by next to nothing, and Bi's in Bi₂Se₃ by over half.", "The gradients are those of the magnetic state, whose order, uneven filling of the orbitals or slight distortion can give a site a gradient or an asymmetry that the structure's symmetry forbids. Where it makes a site's atoms differ, the largest is given. An NQR line leaves out the hyperfine field of that order, which would split it.", "The remaining notes are on the crystal's structure and ground state.", "r²SCAN can give a metal moments that are too large, or that the real one lacks, and can choose the wrong order."], "caution": "Some of these results are doubtful; see the notes after them.", "values": {"sites": {"Pd1": {"Vzz_1e21_V_per_m2": null}, "Pd2": {"Vzz_1e21_V_per_m2": null}, "Sn": {"Vzz_1e21_V_per_m2": -10.2, "asymmetry": 0.0}, "S": {"Vzz_1e21_V_per_m2": -2.89, "asymmetry": 0.94, "Vzz_axis": "at 52° to its shortest bond (to Pd)", "isotope": "33S", "quadrupole_coupling_size_MHz": 4.84, "highest_NQR_line_MHz": 2.75}}}, "structure": {"cell": {"a": 7.326, "c": 5.004}, "sites": [["Pd", "1a", 0, 0, 0], ["Pd", "3e", 0.5, 0, 0], ["Sn", "2d", "1/3", "2/3", 0.3989], ["S", "6i", 0.1765, 0.8235, 0.7608]], "relaxed_in": "r²SCAN", "starting_structure": "a calculated one from the Alexandria database"}, "ground_state": {"method": "r²SCAN", "program": "dft", "energy_above_hull_meV_per_atom": 115, "magnetic_order": "ferromagnetic"}, "notes_on_the_results": {"notes": ["In 10²¹ V/m², Vzz comes out as −0.06 (asymmetry 0.00) at Pd1 and +3.1 (asymmetry 0.17) at Pd2. That isn't given as a value, since it's what is left of large parts that cancel, on which our codes have disagreed.", "By Löwdin's projections, S's p orbital along the axis of Vzz holds 1.56 electrons, and the two across it 1.47 each on average. These counts move charge from anions to cations, so they compare only between sites with like neighbours, and to about 0.03 electron. In our tests an imbalance of under 0.2 electron followed the gradient poorly.", "At Sn, a coarser mesh of k-points may change the gradient by up to a quarter, or by 0.04 × 10²¹ V/m² where it is small.", "Where the asymmetry is near 1, Vzz's sign and axis say little."]}, "run_times": {"this_property": ["r²SCAN single point with electric field gradients, 2 runs (12 atoms, spin-polarised): 30 s (480 k-points) and 52 s (975 k-points) on 16 vCPUs (Intel Xeon).", "r²SCAN single point (12 atoms, 480 k-points, spin-polarised): 41 s on 16 vCPUs (Intel Xeon).", "Together these used 33 vCPU-minutes."]}}